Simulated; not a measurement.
{"formula": "SnSe2", "space_group": "R-3m", "property": "electronic permittivity and Born charges", "method": {"name": "HSE06 perturbation theory, with the ions held, on the structure from r²SCAN+rVV10", "program": "dft", "known_error": "In our tests of HSE06 on 19 crystals without moments, the electronic permittivity was typically 2% from the measured one, and at worst 35% too low."}, "notes": ["The indices and the reflectance, at normal incidence, hold well below the gap and above the vibrations, and the polarisability is by Clausius and Mossotti's relation. A single permittivity is a mean over directions, and the single index and the reflectance follow from the mean electronic permittivity. The principal indices are listed lowest first, and the birefringence is their spread.", "Tensors have x along a and y in the plane of a and b, and a Born tensor is that of the atom at its site's listed position, with a row for each direction of the field.", "The structure's stability wasn't tested in HSE06.", "The values leave out spin–orbit coupling."], "caution": "Some of these results are doubtful; see the notes after them.", "structure": {"cell": {"a": 3.824, "c": 19.029}, "sites": [["Sn", "3a", 0, 0, 0], ["Se", "6c", 0, 0, 0.2506]], "relaxed_in": "r²SCAN+rVV10", "starting_structure": "a calculated one from the Alexandria database"}, "values": {"electronic_permittivity": 7.93, "refractive_index": 2.82, "principal_refractive_indices": [2.383, 3.008, 3.008], "birefringence": 0.624, "reflectance_below_the_gap": 0.226, "electronic_polarisability_Å3_per_formula_unit": 13.4, "electronic_permittivity_tensor": [[9.05, 0, 0], [0, 9.05, 0], [0, 0, 5.68]], "born_charges_e": [{"site": "Sn", "mean": 3.97, "tensor": [[5.12, 0, 0], [0, 5.12, 0], [0, 0, 1.67]]}, {"site": "Se", "mean": -1.99, "tensor": [[-2.56, 0, 0], [0, -2.56, 0], [0, 0, -0.84]]}]}, "measured": ["Measured on SnSe2 (P-3m1): electronic permittivity 10.7 (in the basal plane).", "Measured on SnSe2 (P-3m1): electronic permittivity 9.4 (along c, infrared reflectivity).", "Measured on SnSe2 (P-3m1): refractive index 3.26 (in the basal plane).", "Measured on SnSe2 (P-3m1): refractive index 3.26 (at 589 nm, middle principal value).", "Measured on SnSe2 (P-3m1): refractive index 2.88 (at 589 nm, least principal value).", "Measured on SnSe2 (CdI2 type, P-3m1): size of the birefringence 0.38 (single crystal, at 1000 nm)."], "ground_state": {"method": "r²SCAN+rVV10", "program": "dft", "energy_above_hull_meV_per_atom": 6, "magnetic_order": "none"}, "notes_on_the_results": {"notes": ["Where the gap without exact exchange is narrow or closed, as it is here, HSE06's electronic permittivity can be far off.", "The remaining notes are on the crystal's structure and ground state.", "The crystal's relaxation began in space group C2/m with 3 atoms in the primitive cell, and ended within 0.03 Å of the higher symmetry of space group R-3m.", "The crystal lies 6 meV per atom above another structure of this formula, a measured one (COD 1548807) in space group P-3m1.", "At its size, the gap in r²SCAN+rVV10 is typically 20 to 40% too narrow, by our tests, and can be under half the real one."]}, "run_times": {"this_property": ["HSE06 single point (3 atoms, 108 k-points): 9 s on 16 vCPUs (AMD EPYC).", "HSE06 DFPT permittivity and Born charges with their ground state (3 atoms, 108 k-points, 864-point k-mesh for the field's response in a reduced basis, 2,048-point k-mesh for the sum of the electric susceptibility, 48-point k-mesh for the exact exchange in that response): 8.4 min on 16 vCPUs (AMD EPYC).", "Together these used 2.3 vCPU-hours."]}}